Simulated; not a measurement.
{"formula": "Ba2IrO6", "space_group": "P6_3mc", "property": "electric field gradients and quadrupole couplings", "method": {"name": "r²SCAN", "program": "dft", "known_error": "These runs use the DFT code's usual PAW data, as the ground state did."}, "notes": ["The gradients are for atoms at rest. Vzz is the tensor's principal value of largest size. A coupling is the size of eQVzz/h, for the isotope's tabulated quadrupole moment Q (Stone, IAEA, INDC(NDS)-0833, 2021). A site's number counts its element's sites in the structure's order.", "Spin–orbit coupling is left out, which can move the gradients at and beside Ir. In our tests it moved some heavy elements' by next to nothing, and Bi's in Bi₂Se₃ by over half.", "The gradients are those of the magnetic state, whose order, uneven filling of the orbitals or slight distortion can give a site a gradient or an asymmetry that the structure's symmetry forbids. Where it makes a site's atoms differ, the largest is given. An NQR line leaves out the hyperfine field of that order, which would split it.", "The gradient at Ir depends on how its open d shell is filled, which spin–orbit coupling, left out here, can change. In our tests on four salts of Fe with nearly degenerate d orbitals, the splittings were mostly 1.6 to 3 times too large.", "The remaining notes are on the crystal's structure and ground state.", "Without a U, r²SCAN can turn an insulating oxide or halide with moments into a metal.", "The magnetic orders were compared without spin–orbit coupling, which is strong on Ir, and can change which is lowest.", "r²SCAN can give a metal moments that are too large, or that the real one lacks, and can choose the wrong order."], "caution": "Some of these results are doubtful; see the notes after them.", "structure": {"cell": {"a": 5.732, "c": 9.283}, "sites": [["Ba", "2a", 0, 0, 0], ["Ba", "2b", "1/3", "2/3", 0.2349], ["Ir", "2b", "1/3", "2/3", 0.8495], ["O", "6c", 0.1762, 0.8238, 0.7397], ["O", "6c", 0.4856, 0.5144, 0.9686]], "relaxed_in": "r²SCAN", "starting_structure": "a calculated one from the Alexandria database"}, "values": {"sites": {"Ba1": {"Vzz_1e21_V_per_m2": 0.77, "asymmetry": 0.0, "isotope": "137Ba", "quadrupole_coupling_size_MHz": 4.39, "highest_NQR_line_MHz": 2.19}, "Ba2": {"Vzz_1e21_V_per_m2": -1.83, "asymmetry": 0.0, "isotope": "137Ba", "quadrupole_coupling_size_MHz": 10.5, "highest_NQR_line_MHz": 5.23}, "Ir": {"Vzz_1e21_V_per_m2": 2.44, "asymmetry": 0.0, "Vzz_axis": "along c", "isotope": "191Ir", "quadrupole_coupling_size_MHz": 48.1, "highest_NQR_line_MHz": 24.0}, "O1": {"Vzz_1e21_V_per_m2": 3.38, "asymmetry": 0.07, "isotope": "17O", "quadrupole_coupling_size_MHz": 2.09, "highest_NQR_line_MHz": 0.627}, "O2": {"Vzz_1e21_V_per_m2": 4.72, "asymmetry": 0.41, "isotope": "17O", "quadrupole_coupling_size_MHz": 2.92, "highest_NQR_line_MHz": 0.85}}}, "ground_state": {"method": "r²SCAN", "program": "dft", "energy_above_hull_meV_per_atom": 73, "magnetic_order": "ferromagnetic"}, "notes_on_the_results": {"notes": ["By Löwdin's projections in the DFT code, Ir's d orbitals hold 6.38 electrons, and dxy + dx²−y² − (dxz + dyz)/2 − dz² is 0.00, with z along the axis of Vzz. These counts move charge from anions to cations, so they compare only between sites with like neighbours, and to about 0.03 electron. A positive imbalance makes Vzz more positive, but uneven p orbitals, which aren't counted, often outweigh it.", "The gradient at Ir is less sure than the known error says.", "At Ba1, Ba2, O1 and O2, a coarser mesh of k-points may change the gradient by up to a quarter, or by 0.04 × 10²¹ V/m² where it is small.", "The remaining notes are on the crystal's structure and ground state.", "The Ir ions lie on a symmetry axis and, by a rough count from the net moment, may have their d level partly filled. Uniform strains that split it led to no clearly lower state, but no run started from a Jahn–Teller distortion that alternates from ion to ion. So r²SCAN could have missed a gap that needs such a distortion, or an order of the orbitals or charges."]}, "run_times": {"this_property": ["r²SCAN single point with electric field gradients (18 atoms, 847 k-points, spin-polarised): 3.8 min on 4 vCPUs (Intel Xeon).", "r²SCAN single point with electric field gradients on a coarser k-mesh as a check (18 atoms, 486 k-points, spin-polarised): 2.3 min on 4 vCPUs (Intel Xeon).", "r²SCAN single point (18 atoms, 486 k-points, spin-polarised): 45 s on 16 vCPUs (AMD EPYC).", "Together these used 36 vCPU-minutes."]}}